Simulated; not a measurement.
{"series": "Al(CH3CH(CH2)CH3)2(Me-amd)* (CH3CH(CH2)CH3 is isobutyl, C4H9) (Me-amd is N,N'-dimethylacetamidinate, C4H9N2), on the clean faces of conductors", "what_changes": "the face", "about": "These values are gathered from the members' own records, and the series may have further members that aren't given here. A pair of members is compared in the methods that have both. The methods disagree on it if two put it in opposite orders, each by more than any stated margin, and it's otherwise too close to tell if one is within that margin. Signs are counted likewise. A percentage is null where the mean size is within the margin. Agreement between methods doesn't show that they're right.", "quantities": [{"quantity": "the energy of Al(CH3CH(CH2)CH3)2(Me-amd)(g) → Al(CH3CH(CH2)CH3)2(Me-amd)*, in eV", "methods_and_checks": ["Plane-wave PAW DFT. rev-vdW-DF2 made the structures and vibrations, from starts that learned potentials proposed, and r²SCAN+rVV10, optB88-vdW and RPBE are single points on those structures. optB88-vdW is close kin to rev-vdW-DF2, so their agreement shows little, and RPBE has no dispersion, so it binds large fragments too weakly. A star marks what is adsorbed. Each fragment is alone in its cell on a clean face, where a film that grows is crowded and rough. Energies are electronic, with no zero-point energy unless they say so. Against 9 binding energies of H, O and small molecules on Ru, Rh and Ir, derived from measurements, the mean absolute error was 0.33 eV (29% of the mean size) in rev-vdW-DF2, 0.49 (43%) in r²SCAN+rVV10, 0.33 (29%) in optB88-vdW and 0.29 (25%) in RPBE. In rev-vdW-DF2, all of them were too strong. RPBE's error is mostly that of NH₃ and two alkanes, which it binds too weakly or not at all. In rev-vdW-DF2, 7 differences between them of over 0.2 eV (0.61 on average) were 25% off, and 100% had the right sign. So rev-vdW-DF2 missed our pass mark (0.2 eV and 25%, with differences under 50% off and 85% right in sign). Trends between faces are barely tested. No measured case had a halogen, a precursor or a large ligand, or was on Mo or a compound. In all 26 whole reactions that were checked against tabulated enthalpies (of metal halides, carbonyls and RuO₄), all four methods put the way from the gaseous precursor to the film too far uphill, by a mean 1.6 to 1.9 eV a molecule (47% to 57% of the mean size). Their spread doesn't show this error, and how it's shared among the steps is unknown."], "members": [{"member": "Al₃Sc(111)", "rev-vdW-DF2": -1.71, "r²SCAN+rVV10": -1.73, "optB88-vdW": -1.82, "RPBE": 0.63}, {"member": "CoAl(110)", "note": "It had the program's warning on its electronic state: unconfirmed nonmagnetic state.", "rev-vdW-DF2": -2.12, "r²SCAN+rVV10": -2.41, "optB88-vdW": -2.16, "RPBE": 0.6}, {"member": "IrAl(110)", "rev-vdW-DF2": -2.33, "r²SCAN+rVV10": -2.68, "optB88-vdW": -2.39, "RPBE": 0.08}, {"member": "NiAl(100)", "note": "In DFT 1 of its 5 starts didn't stay whole, and the lowest of those became Al(CH3CH(CH2)CH3)(Me-amd)* + CH3CH(CH2)CH3*, so this minimum may be a high and short-lived one, whose energy is no guide to how strongly the face binds it.", "rev-vdW-DF2": -3.08, "r²SCAN+rVV10": -3.36, "optB88-vdW": -3.22, "RPBE": -0.69}, {"member": "NiAl(110)", "rev-vdW-DF2": -1.52, "r²SCAN+rVV10": -1.67, "optB88-vdW": -1.66, "RPBE": 0.66}, {"member": "Ni₂Al₃(10-11)", "rev-vdW-DF2": -2.36, "r²SCAN+rVV10": -2.49, "optB88-vdW": -2.55, "RPBE": -0.3}, {"member": "RhAl(110)", "rev-vdW-DF2": -2.02, "r²SCAN+rVV10": -2.35, "optB88-vdW": -2.09, "RPBE": 0.66}, {"member": "RuAl(100)", "rev-vdW-DF2": -1.86, "r²SCAN+rVV10": -1.94, "optB88-vdW": -1.98, "RPBE": 0.28}, {"member": "RuAl(110)", "rev-vdW-DF2": -2.63, "r²SCAN+rVV10": -3.11, "optB88-vdW": -2.59, "RPBE": 0.33}, {"member": "η₂-CuAl(001)", "note": "In DFT 1 of its 4 starts didn't stay whole, and the lowest of those became Al(CH3CH(CH2)CH3)2* + Me-amd*, so this minimum may be a high and short-lived one, whose energy is no guide to how strongly the face binds it.", "rev-vdW-DF2": -2.01, "r²SCAN+rVV10": -2.09, "optB88-vdW": -2.27, "RPBE": 0.16}, {"member": "θ-CuAl₂(001)", "rev-vdW-DF2": -1.92, "r²SCAN+rVV10": -2.11, "optB88-vdW": -2.11, "RPBE": 0.12}, {"member": "θ-CuAl₂(101)", "rev-vdW-DF2": -1.59, "r²SCAN+rVV10": -1.79, "optB88-vdW": -1.74, "RPBE": 0.32}], "agreement": {"margin": 0.05, "all methods but RPBE": {"on_each_member's_sign": {"agree": 12, "disagree": 0}, "on_each_pair's_order": {"agree": 58, "disagree": 4, "too_close_to_tell": 4}}, "all methods": {"on_each_member's_sign": {"agree": 2, "disagree": 10}, "on_each_pair's_order": {"agree": 43, "disagree": 14, "too_close_to_tell": 9}}, "r²SCAN+rVV10 against rev-vdW-DF2": {"on_each_member's_sign": {"agree": 12, "disagree": 0}, "on_each_pair's_order": {"agree": 62, "disagree": 1, "too_close_to_tell": 3}, "mean_difference": -0.215, "mean_absolute_difference_as_percent_of_the_mean_size": 10.3, "mean_absolute_difference_in_changes_between_members_as_percent_of_their_mean_size": 30.7}, "optB88-vdW against rev-vdW-DF2": {"on_each_member's_sign": {"agree": 12, "disagree": 0}, "on_each_pair's_order": {"agree": 60, "disagree": 1, "too_close_to_tell": 5}, "mean_difference": -0.119, "mean_absolute_difference_as_percent_of_the_mean_size": 6.0, "mean_absolute_difference_in_changes_between_members_as_percent_of_their_mean_size": 17.8}, "RPBE against rev-vdW-DF2": {"on_each_member's_sign": {"agree": 2, "disagree": 10}, "on_each_pair's_order": {"agree": 43, "disagree": 12, "too_close_to_tell": 11}, "mean_difference": 2.33, "mean_absolute_difference_as_percent_of_the_mean_size": 111.3, "mean_absolute_difference_in_changes_between_members_as_percent_of_their_mean_size": 71.1}}}]}